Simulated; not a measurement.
{"formula": "MgZnSe2", "space_group": "I-42d", "property": "point defect", "of": {"defect": "Al on Zn's site"}, "method": {"name": "r²SCAN+rVV10 supercell at one k-point, searched from several starting structures in PBEsol, corrected for its size, and set against HSE06's band edges", "program": "VASP 6.6.1, with our DFT code for the band edges and the permittivity, and pydefect 0.10.1 for the correction", "known_error": "Twenty donors' levels were 0.15 eV from measured ones on average, but the seven deeper than 0.1 eV were 0.4 off and the worst 1.4; formation energies were 0.5 eV off for Schottky and Frenkel pairs, nearly all in halides, and a like calculation of neutral oxygen vacancies was 0.8 eV off."}, "notes": ["Charges from +1 to −1 were calculated, in a supercell of 48 atoms whose images lie 10.8 Å apart. There, at one mean-value k-point, away from Γ, VASP relaxed eight defect structures with PBEsol, and then, with r²SCAN+rVV10, the best at each charge that the defect held. A relaxation stops, often at its first step in the second functional, once it is predicted to gain under 4 meV more in the first or 8 meV in the second, and that gain is counted. One that runs out of steps may have up to 50 meV left. The size correction (after Kumagai and Oba) uses a static permittivity of 7.8 to 7.9 by axis.", "The remaining notes are on the crystal's structure and ground state.", "The gap in r²SCAN+rVV10 is typically 20 to 30% too narrow, by our tests."], "caution": "Some of these results are doubtful; see the notes after them.", "values": {"host_band_gap_eV": 3.06, "stable_charges": [1, 0], "transition_levels": [{"charges": "+1/0", "above_valence_band_eV": 3.02, "below_conduction_band_eV": 0.04, "kind": "shallow donor"}], "formation_energy_with_fermi_level_at_valence_band_top_eV": {"+1": -1.89, "0": 1.13, "-1": 4.62}, "formation_energy_with_fermi_level_in_mid_gap_eV": -0.36, "growth_for_these_energies": {"favours_the_defect": "most", "chemical_potentials_from_elements_at_0_K_eV": {"Al": -0.1, "Zn": 0.0}, "in_equilibrium_with": ["the phases into which the crystal would decompose, in its place", "elemental Zn", "solid MgSe from the Materials Project", "solid ZnAl₂Se₄ from the Materials Project"]}}, "structure": {"cell": {"a": 5.8, "c": 11.514}, "sites": [["Mg", "4a", 0, 0, 0], ["Zn", "4b", 0, 0, 0.5], ["Se", "8d", 0.2657, 0.25, 0.125]], "relaxed_in": "r²SCAN+rVV10", "starting_structure": "a calculated one from the Alexandria database"}, "ground_state": {"method": "r²SCAN+rVV10", "program": "our DFT code", "energy_above_hull_meV_per_atom": 25, "magnetic_order": "none"}, "notes_on_the_results": {"notes": ["Aligned by the mean electrostatic potential, HSE06's valence-band top lies 0.34 eV below r²SCAN+rVV10's, and its conduction-band bottom 0.15 eV above r²SCAN+rVV10's, whose gap is 2.57 eV with the supercell's settings. Unless it is said below, a deep level stays put while those edges move, so its depth changes by that edge's shift.", "The level (+1/0) is shallow: no deeper state of its electron was found by a search that began in PBEsol, and a hydrogen-like model with a calculated band mass of 0.18 free-electron masses binds it by roughly 0.04 eV. No negative state was found to be stable in the gap (though the crossing (+1/−1) lies only 0.19 eV inside the conduction band).", "At a charge of +1, it has 4 Se at 2.42 Å, where Zn had 4 Se at 2.45 Å.", "At a charge of −1 it or the atoms near it can rearrange, but the best such structure that was found misses being stable by 0.43 eV where it comes nearest: it has 3 Se at 2.49 to 2.52 Å and 2 Mg at 2.84 Å, where Zn had 4 Se at 2.45 Å (of which 1 Se is now 3.63 Å away), and lies 1.4 Å off the site.", "These energies put the crystal 25 meV per atom above its competing phases of other formulas, which is within the functional's error, so it is taken as level with them, which narrows the chemical potentials' range or fixes them.", "With the Fermi level less than 1.89 eV above the valence-band top its energy is below zero, so it would form until it had pushed the Fermi level back.", "Only the nearest neighbours are listed, so longer bonds may be left out. HSE06 often makes so wide a gap too narrow, by a few tenths of an eV or, in the widest, by over 2 eV, so levels may lie further from one edge or both than is given, and one just inside the true gap may be missed. The edges' error also passes into the formation energies of charged states, and of those with a shallow or localised carrier.", "Another form of this crystal is 1 meV per atom lower, so this one may be unstable to a distortion that this supercell can't hold."]}, "run_times": {"this_property": ["Our DFT code, r²SCAN single point, 2 runs (8 atoms): 7 s (75 k-points) and 12 s (200 k-points) on 4 vCPUs (AMD EPYC).", "Our DFT code, r²SCAN single point with band energies, 3 runs (8 atoms): from 9 s (75 k-points, bands at 3 k-points) to 16 s (75 k-points, bands at 49 k-points) on 4 vCPUs (AMD EPYC), summing to 34 s.", "Our DFT code, HSE06 single point (8 atoms, 75 k-points): 32 s on 16 vCPUs (AMD EPYC).", "Our DFT code, r²SCAN DFPT Γ-point phonons, permittivity and Born charges with their ground state (8 atoms, 75 k-points, further k-points of its own for the field's response): 28 s on 16 vCPUs (AMD EPYC).", "pydefect, finite-size charge corrections, 10 runs: 2 to 4 s each on 4 vCPUs, summing to 30 s.", "Its runs, timed or not, include those on the perfect crystal, and any on an element, but not those behind its hull of competing phases."]}}